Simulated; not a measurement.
{"formula": "Na2AgScCl6", "space_group": "R3", "property": "refractive index and optical absorption", "method": {"name": "r²SCAN+rVV10 by independent particles, moved to HSE06's gap, without excitons, local fields, phonons or spin–orbit coupling", "program": "dft", "known_error": "In our tests on 54 crystals with direct gaps over 1.2 eV, it missed the refractive index measured below the gap by 3% on average, while Abbe numbers were about a quarter too high, and absorption near the edge was often only half the measured."}, "notes": ["The onsets rest on HSE06's gap, which is too narrow in such halides, and leave out excitons, which lower a real edge and so take back part of that error. In our tests on five, that gap lay from 1.5 eV under the measured edge of absorption to 0.3 above it.", "Coordinates of k are in the reciprocal axes of the conventional cell.", "The remaining notes are on the crystal's structure and ground state.", "r²SCAN+rVV10 puts Cu's and Ag's filled d levels too high, so such a compound's gap is typically 1 to 2 eV too narrow, and can close."], "structure": {"cell": {"a": 6.76, "c": 17.911}, "sites": [["Na", "3a", 0, 0, 0], ["Na", "3a", 0, 0, 0.4892], ["Ag", "3a", 0, 0, 0.2004], ["Sc", "3a", 0, 0, 0.6898], ["Cl", "9b", 0.0093, 0.3783, 0.4317], ["Cl", "9b", 0.0463, 0.6792, 0.2701]], "relaxed_in": "r²SCAN+rVV10", "starting_structure": "a calculated one from the Alexandria database"}, "values": {"refractive_index_at_long_wavelengths": 1.77, "electronic_permittivity": 3.14, "refractive_index_at_589_nm": 1.81, "birefringence_at_long_wavelengths": 0.001, "birefringence_at_589_nm": 0.002, "abbe_number": 30, "onset_of_direct_absorption_at_1_per_μm_eV": 4.7, "onset_above_band_gap_eV": 0.12, "onset_of_direct_absorption_at_10_per_μm_eV": 4.74, "direct_absorption_at_589_nm_per_μm": 0, "efficiency_of_an_ideal_solar_cell_0.5_μm_thick_by_direct_absorption_percent": 0.0}, "ground_state": {"method": "r²SCAN+rVV10", "program": "dft", "energy_above_hull_meV_per_atom": 11, "magnetic_order": "none"}, "notes_on_the_results": {"notes": ["Every transition is moved up by 1.28 eV, which makes the least direct gap 4.70 eV, as in HSE06. The band gap in HSE06 is 4.58 eV, and without phonons nothing is absorbed between the two.", "The transition across r²SCAN+rVV10's least direct gap, at the zone-boundary point k = (0, 0.5, 1), is weak: its Kane energy 2|p|²/m is 0.02 eV, as a mean over polarisations (0.02 across c and 0.01 along c). No transition at that point up to 3.0 eV higher has a mean Kane energy of 1 eV. But absorption is strong just above that gap, so the transition across the least direct gap doesn't describe the edge.", "The polarisations' onsets lie close together: their spread, from where one reaches 1 per μm to where all do, is 0.01 eV.", "Up to 12 eV, the mean ε₂, smoothed by 0.1 eV, has peaks of 2.3 at 4.9 eV, 4.1 at 6.4 eV, 2.4 at 7.8 eV and 3.6 at 11.4 eV."]}, "run_times": {"this_property": ["HSE06 single point with band energies (10 atoms, 3×3×3 k-mesh, bands at 3 k-points): 13 s on 16 vCPUs (Intel Xeon).", "r²SCAN+rVV10 single point with independent-particle optics (10 atoms, 4×4×4 k-mesh, 94 bands, k·p interpolation between the k-points): 28 s on 4 vCPUs (AMD EPYC).", "r²SCAN+rVV10 single point with independent-particle optics (10 atoms, 4×4×4 k-mesh, 1 k-point for the optics, 25 empty bands): 20 s on 4 vCPUs (AMD EPYC).", "Together these used 6.7 vCPU-minutes."]}}